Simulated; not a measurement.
{"formula": "MoSe2", "space_group": "R3m", "property": "effective masses", "method": {"name": "r²SCAN+rVV10 without spin–orbit coupling or phonons, as the bare bands' conductivity masses, averaged over each edge's carriers at 300 K", "program": "The DFT code and BoltzTraP2 26.3.1", "known_error": "In our tests against HSE06 with spin–orbit coupling, r²SCAN's mean masses were 8% off for the electrons of 12 semiconductors and 13% off for the holes of nine, which were mostly too light."}, "notes": ["A carrier's mass is the harmonic mean over directions.", "The distance to the next band is the least at one k-point, among the states within 0.1 eV of the edge.", "Coordinates of k are in the reciprocal axes of the conventional cell."], "caution": "The crystal's structure or ground state is in some doubt; see the notes after the results.", "values": {"electron_mass_mₑ": 0.67, "electron_masses_by_direction_mₑ": {"in the ab plane": 0.73, "along c": 0.58}, "electron_density_of_states_mass_mₑ": 2.2, "effective_density_of_conduction_states_at_300_K_per_cm3": 8.1e+19, "conduction_bottom_at": "near k = (0.19, 0.19, 0)", "distance_to_the_next_conduction_band_eV": 0.76, "hole_mass_mₑ": 0.93, "hole_masses_by_direction_mₑ": {"in the ab plane": 0.85, "along c": 1.1}, "hole_density_of_states_mass_mₑ": 0.93, "effective_density_of_valence_states_at_300_K_per_cm3": 2.3e+19, "valence_top_at": "zone-boundary point k = (0, 0, 1.5)", "distance_to_the_next_valence_band_eV": 1.57}, "measured": ["Measured on MoSe2 (1H monolayer, P63/mmc): electron mass 0.8 m_e (monolayer, temperature dependence of Shubnikov-de Haas oscillation amplitude).", "Measured on MoSe2 (P63/mmc): electron mass 0.8 m_e (monolayer).", "Measured on MoSe2 (phase not stated): hole mass 0.67 m_e (monolayer, spin-resolved, lighter of two spin-split valence bands).", "Measured on MoSe2 (P63/mmc): hole mass 0.6 m_e (monolayer, 80 K, micro-ARPES).", "Measured on MoSe2 (phase not stated): hole mass 0.75 m_e (monolayer, spin-resolved, heavier of two spin-split valence bands)."], "structure": {"cell": {"a": 3.308, "c": 19.604}, "sites": [["Mo", "3a", 0, 0, 0], ["Se", "3a", 0, 0, 0.2489], ["Se", "3a", 0, 0, 0.4178]], "relaxed_in": "r²SCAN+rVV10", "starting_structure": "a calculated one from the Open Quantum Materials Database"}, "ground_state": {"method": "r²SCAN+rVV10", "program": "dft", "energy_above_hull_meV_per_atom": 0, "magnetic_order": "none"}, "notes_on_the_results": {"notes": ["The remaining notes are on the crystal's structure and ground state.", "At its size, the gap in r²SCAN+rVV10 is typically 20 to 40% too narrow, by our tests, and can be under half the real one."]}, "run_times": {"this_property": ["r²SCAN+rVV10 single point with band energies, 5 runs (3 atoms, 196 k-points): from 6 s (bands at 111 k-points) to 12 s (bands at 320 k-points) on 4 vCPUs (AMD EPYC), summing to 51 s.", "BoltzTraP2, band interpolation and Boltzmann transport (3 atoms, 2 bands, 628 irreducible k-points): 12 s on 4 vCPUs (AMD EPYC).", "Together these used 4.2 vCPU-minutes."]}}